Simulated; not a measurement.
{"formula": "Hf2PdH2", "space_group": "I4/mmm", "property": "orbital make-up of the electronic states", "method": {"name": "r²SCAN, with Löwdin's projections of the states", "program": "our DFT code", "known_error": "In our tests on 61 crystals, our DFT code and VASP agreed within 0.05 eV on a centre and 1 point on a share nine times in ten, but another choice of orbitals often changes a share by 10 to 60% of itself, and typically moves a centre by 0.1 eV, or by 0.3 for an early metal's d and 0.7 for a metal's p."}, "notes": ["Our DFT code projects the states on free atoms' orbitals, made orthogonal by Löwdin's method, and our own script averages over energy, so counts and shares are approximate.", "A shell's centre is the mean energy of the middle 80% of its filled states, over all its element's atoms, and its marks are the means around their 10% and 90% points. Its count includes its share of the bonds, so a formally empty shell has one too.", "Energies are from the Fermi level, and states are counted down to −12 eV, or −17 for Hf 5d. A shell may have gaps between its marks, so its centre is a mean and needn't be a level. Weight in a distant band can pull a mark far out, and the centre too.", "Densities of states are of both spins, and are converged to about 5%, except beside narrow peaks and in dips. Those at the Fermi level are averaged over about 0.1 eV, so beside a steep edge they take in its tail.", "The rest of the states lies in shells that aren't named, such as most elements' outer s, or in no orbital, as between the atoms. Most metals' empty p shells aren't projected on, so their neighbours' counts and shares take in part of that weight.", "These states are calculated without spin–orbit coupling, which would split Hf 5d."], "structure": {"cell": {"a": 3.201, "c": 12.17}, "sites": [["Hf", "4e", 0, 0, 0.3576], ["Pd", "2a", 0, 0, 0], ["H", "4d", 0, 0.5, 0.25]], "relaxed_in": "r²SCAN", "starting_structure": "a calculated one from the Materials Project"}, "values": {"filled_shells": {"Hf 5d": {"electrons_per_atom": 3.0, "centre_eV": -3.09, "lower_mark_eV": -6.9, "upper_mark_eV": -0.3}, "Pd 4d": {"electrons_per_atom": 9.1, "centre_eV": -4.08, "lower_mark_eV": -4.9, "upper_mark_eV": -2.7}, "H 1s": {"electrons_per_atom": 1.1, "centre_eV": -6.85, "lower_mark_eV": -9.2, "upper_mark_eV": -3.9}}, "states_at_the_fermi_level_per_eV_per_atom": 0.71, "mean_states_per_eV_per_atom_in_ranges_from_the_fermi_level": {"−1.5 to 0 eV": 0.4, "−0.3 to 0 eV": 0.58, "0 to 0.3 eV": 0.66, "0 to 1.5 eV": 0.5}, "shares_at_the_fermi_level_percent": {"Hf 5d": 76, "Pd 4d": 12, "H 1s": 2, "the rest": 10}, "states_at_the_fermi_level_per_eV_per_atom_of_its_element": {"Hf 5d": 1.34, "Pd 4d": 0.41, "H 1s": 0.043}}, "ground_state": {"method": "r²SCAN", "program": "our DFT code", "energy_above_hull_meV_per_atom": 51, "magnetic_order": "none"}, "notes_on_the_results": {"notes": ["Within 1.5 eV of the Fermi level the density of states, per eV and atom and averaged over about 0.1 eV, is highest (0.74) at +0.05 eV. It stays above half of that from −0.38 to +0.88 eV. Within 1.5 eV of the Fermi level it is lowest (0.25) at −1.40 eV."]}, "run_times": {"this_property": ["Our DFT code, r²SCAN single point with density of states (5 atoms, 11×11×11 k-mesh, 21×21×21 k-mesh for the density of states): 9 s on 16 vCPUs (AMD EPYC)."]}}